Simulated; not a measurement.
{"property": "capture of carriers at a defect's level", "host": "β-Ga₂O₃", "formula": "Ga2O3", "space_group": "C2/m", "defect": "Cr on a site of Ga", "symbol": "Cr_Ga", "level": "(+3/+2)", "lies_on": "site 1 of Ga's 2 kinds (4 O at a mean 1.84 Å in the crystal)", "series": ["Capture at the levels of Cr_Ga in β-Ga₂O₃", "Capture at the (+3/+2) level of Cr_Ga in β-Ga₂O₃, alone and with a neighbouring defect", "Capture at the (+3/+2) level of defects on a site of Ga in β-Ga₂O₃", "Capture at the (+3/+2) level of Cr on a cation's site, in several hosts"], "method": "Every value is calculated by DFT, and not measured, in our plane-wave PAW DFT code. Each is under its method's name: the screened hybrid HSE06; DD-r²SCAN, which is r²SCAN with a share of 1/ε∞ = 0.265 of unscreened exact exchange; the middle-range hybrid HISS; or plain r²SCAN, whose gap is too narrow. The cell has 170 sites, on r²SCAN's lattice, with one mean-value k-point and smooth cutoffs centred on 510 eV (HSE06 and HISS) and 540 eV (DD-r²SCAN and r²SCAN). Each charge's start came from a search of many sites, shapes and spins in r²SCAN and HSE06. HSE06 relaxed those starts. To find two states that a downhill path joins, one charge's structure is then given the other charge and relaxed. Each method relaxed both states at those spins, and followed each along the line through the minima, with closed shells kept unpolarised. Lower electronic states were searched for at both minima's structures, and not at the other points. The points take a looser SCF tolerance than the default, which moved a test's energy by under 0.2 meV. Where the carrier leaves its orbital on the defect, the difference of the two curves is extended as a straight line. Levels have Kumagai and Oba's correction (Phys. Rev. B 89, 195205), and count from that method's own band edges. The ions beyond the cell are added, as a second vibration that a point charge displaces, to the relaxation energies, Huang–Rhys factors, light, barriers and cross-sections. Cross-sections follow Alkauskas, Yan and Van de Walle (Phys. Rev. B 90, 075202), on each method's anharmonic curves. All take HSE06's electron–phonon coupling with the bands within 26 meV of the edge, uncorrected for the cell's charge, and a point charge's Sommerfeld factor at HSE06's harmonic mean mass. That analysis is by our own code. There is no spin–orbit coupling, dispersion term, vibrational entropy or narrowing of the gap by vibrations.", "lab_check": {"result": "This kind missed most of the marks that were set before it was compared with measurements. Only its levels passed. The figures are HSE06's, mostly for Si, Ge and GaN, and no gate oxide or silicon nitride was checked.", "levels": "Passed in HSE06 and DD-r²SCAN, and missed in the other two. 55 of 57 were found, and missed by 0.13 eV on average (10% of the gap), and by up to 0.67. DD-r²SCAN's missed by 0.13, HISS's by 0.18 and r²SCAN's by 0.28. Differences within a host missed by 0.14 eV, which is 90% of their mean size, though those over 0.2 eV had the right sign in 93% of pairs. The only three in oxides (Ga₂O₃ and ZnO) were all about 0.4 eV too shallow (34 to 71% of their depth). HSE06's gaps of GaN and AlN are 8% too narrow, and the other hybrids' 5 to 16% too wide. Oxides' gaps may be further off.", "relaxation_energies": "Missed. 20 were too large by 0.17 eV on average (53% of the measured mean), as an offset and not a factor, and the other hybrids' were larger still. In GaN about 0.07 eV of that comes from how the measured ones are defined. Changes within a host were good to 28%, and those over 0.1 eV had the right sign in 96% of pairs. Ten phonon energies were 37% too low, largely as they leave out the ions beyond the cell.", "light": "Missed. All 16 energies were too low, by 0.45 eV on average (17%; DD-r²SCAN's missed by 12% and HISS's by 11%) and by up to 1.3 in ZnO, though changes over 0.2 eV within a host all had the right sign. Ten widths in GaN were within 11% on average, but their order was unreliable.", "cross_sections": "Missed badly. 30 of 44 got a value. The 16 that release under three times their relaxation energy were off by a median factor of 10, and by up to 10⁵. The other 14 were off by a median factor of about 6,000, and by up to 10¹⁰ or more, nearly all too low, as were all 7 at attractive centres.", "barriers": "Missed. The cross-sections' own had a value for only 11, which missed by 0.02 eV on average, or as much as their size. Of the 16 classical barriers on the curves, 8 were under 0.1 eV, and the rest were 0.12 to 2.3 eV. So a high barrier or a small cross-section here doesn't show that the real capture is slow."}, "known_error": "A random sample, of 69 levels of 25 defects, was repeated in HSE06 in a cell about twice as large, at one k-point. In gaps over 2 eV the levels moved by 0.3% of the gap on average, the relaxation energies by 1.5% of their mean and the barriers by 5% of theirs. In narrower gaps those were 1.3%, 7% and 27%, the last mostly in a few cases. Cross-sections typically moved under twofold, but at worst by over 10⁵ (in Ge). By the later, fuller set of those repeats, about one in nine distances between the minima, and one in seven Huang–Rhys factors, moved by 10% or more. Searching 26 crossings in all coordinates changed their barriers by about 20% of their mean, and lowered 5 by over 0.1 eV. In a small cell, VASP's HSE06 repeated 172 sums of the two relaxation energies to 0.3% of their mean in the wider gaps, and to 0.5% in the narrower. In one more it ended in another electronic state, and was 55% higher. A barrier that rests on an extended curve is rough. Searching 47 defects again, with three times the random moves, found a state that was over 0.1 eV lower at 5 of their 154 stable charges (3%), all in oxides.", "definitions": "Q is the mass-weighted distance along the straight line from the higher charge's minimum (x = 0) to the lower's (x = 1). A charge's relaxation energy is its energy at the other's structure above its own minimum. Its phonon energy is from the cell's curvature along Q about that minimum, and its Huang–Rhys factor counts the phonons in its relaxation. A barrier on the curves is the least classical energy at which the two states meet, with the carrier at its band's edge. Tunnelling or a crossing off the line can make a real activation energy far lower, and a repulsive centre's field adds to it. Marcus's is (released − λ)²/4λ, for the mean relaxation energy λ, where the two are within twofold. A capture is inverted if it releases more than the final charge's relaxation energy. Light's energies are vertical ones, between the level and that band's edge. They're given where they lie in the gap and both charges keep the carrier on the defect, and don't show that it glows. A width is at half height, for a Gaussian. It takes one vibration along the line for all those in the cell, and so is narrower than they would give wherever soft and stiff ones both take part. A cross-section is for direct capture by many phonons alone, into one final structure, and is the coefficient over √(3kT/m), with the density-of-states mass. It leaves out capture through excited or hydrogen-like states, other vibrations, Auger capture and light, so a real one can be far larger. The carrier is taken to be in its band, though many oxides trap holes by themselves. A host's atom between the sites, with an empty site beside it, has sometimes just swung aside by about 1 Å, with its bonds whole. A small v is a vacancy.", "notes_with_values_in_HSE06_unless_they_name_another_method": ["In this host HSE06 traps a hole with no defect, about 0.24 eV from its band's edge. So a defect binds one only by as much as its level is deeper than that.", "Some of these results are doubtful; see the notes after them."], "band_gap_eV": {"HSE06": 4.21, "DD-r²SCAN": 5.54, "HISS": 5.39, "r²SCAN": 3.02}, "level_above_valence_band_eV": {"HSE06": 0.33, "DD-r²SCAN": 0.69, "HISS": 0.5, "r²SCAN": -0.05}, "distance_between_the_minima_u½Å": {"HSE06": 2.15, "DD-r²SCAN": 2.18, "HISS": 2.21, "r²SCAN": 2.0}, "longest_move_of_an_atom_Å": {"HSE06": 0.15, "DD-r²SCAN": 0.15, "HISS": 0.16, "r²SCAN": 0.13}, "part_of_each_relaxation_energy_from_ions_beyond_the_cell_eV": 0.3, "states": [{"charge": 3, "net_spin_μB": 0, "structure_in_HSE06": "One Cr lies on a 4-fold site of Ga, with 4 O at 1.61 to 1.64 Å.", "relaxation_energy_eV": {"HSE06": 1.11, "DD-r²SCAN": 1.2, "HISS": 1.24, "r²SCAN": 0.89}, "phonon_energy_meV": {"HSE06": 39, "DD-r²SCAN": 41, "HISS": 41, "r²SCAN": 37}, "Huang_Rhys_factor": {"HSE06": 24.0, "DD-r²SCAN": 26.0, "HISS": 27.0, "r²SCAN": 20.0}}, {"charge": 2, "net_spin_μB": 1, "structure_in_HSE06": "One Cr lies on a 4-fold site of Ga, with 4 O at 1.66 to 1.71 Å.", "relaxation_energy_eV": {"HSE06": 1.18, "DD-r²SCAN": 1.25, "HISS": 1.29, "r²SCAN": 1.02}, "phonon_energy_meV": {"HSE06": 40, "DD-r²SCAN": 41, "HISS": 41, "r²SCAN": 39}, "Huang_Rhys_factor": {"HSE06": 26.0, "DD-r²SCAN": 27.0, "HISS": 28.0, "r²SCAN": 22.0}}], "electron_capture": {"reaction": "Cr_Ga(+3) + e⁻ → Cr_Ga(+2)", "centre": "attractive", "energy_released_eV": {"HSE06": 3.88, "DD-r²SCAN": 4.85, "HISS": 4.89, "r²SCAN": 3.07}, "barrier_rests_on_an_extended_curve_in": "r²SCAN", "barrier_on_the_curves_eV": {"DD-r²SCAN": "over 2.5", "HISS": "over 2.5"}, "Marcus's_barrier_eV": {"HSE06": 1.64, "DD-r²SCAN": "over 2.5", "HISS": "over 2.5", "r²SCAN": 1.18}, "emitted_light_eV": {"HSE06": 2.7, "DD-r²SCAN": 3.6, "HISS": 3.6, "r²SCAN": 2.06}, "its_width_at_0_K_eV": {"HSE06": 0.57, "DD-r²SCAN": 0.59, "HISS": 0.6, "r²SCAN": 0.54}, "doubts_on_the_cross_section": "In HSE06 the capture releases over three times its relaxation energy, where one vibration gives far too little, and other routes usually take over. An attractive centre often captures much faster through its hydrogen-like states.", "direct_multiphonon_cross_section_at_300_K_cm²": {"HSE06": "under 1e-24", "DD-r²SCAN": "under 1e-24", "HISS": "under 1e-24", "r²SCAN": 1.7e-23}, "in_HSE06": {"coupling_eV_per_u½Å": 0.028, "coupling_taken_at": "Cr_Ga(+3)", "Sommerfeld_factor_at_300_K": 23.0}}, "hole_capture": {"reaction": "Cr_Ga(+2) + h⁺ → Cr_Ga(+3)", "centre": "repulsive", "energy_released_eV": {"HSE06": 0.33, "DD-r²SCAN": 0.69, "HISS": 0.5, "r²SCAN": -0.05}, "barrier_on_the_curves_eV": {"DD-r²SCAN": 0.06}, "Marcus's_barrier_eV": {"HSE06": 0.15, "DD-r²SCAN": 0.06, "HISS": 0.11, "r²SCAN": 0.26}, "absorbed_light_that_frees_the_carrier_eV": {"HSE06": 1.51, "DD-r²SCAN": 1.94, "HISS": 1.79, "r²SCAN": 0.97}, "doubts_on_the_cross_section": "A point charge overstates the repulsion of so heavy or weakly screened a carrier.", "direct_multiphonon_cross_section_at_300_K_cm²": {"HSE06": "under 1e-24", "DD-r²SCAN": "under 1e-24", "HISS": "under 1e-24", "r²SCAN": "under 1e-24"}, "in_HSE06": {"coupling_eV_per_u½Å": 0.0043, "coupling_taken_at": "Cr_Ga(+3)", "Sommerfeld_factor_at_300_K": 2.8e-09}}, "agreement_between_methods": {"the_level_lies": {"in the gap's lower half": "HSE06, DD-r²SCAN and HISS", "outside the gap": "r²SCAN"}, "the_lower_barrier_on_the_curves_is": {"the hole's": "HSE06, DD-r²SCAN, HISS and r²SCAN"}, "the_electron's_capture_is": {"inverted": "HSE06, DD-r²SCAN, HISS and r²SCAN"}, "the_hole's_capture_is": {"not inverted": "HSE06, DD-r²SCAN, HISS and r²SCAN"}, "range_of_λ_among_the_hybrids_as_percent_of_its_mean": 10}, "atoms_in_HSE06": {"orbital_that_takes_the_carrier": "By Löwdin's projections at x = 0.5 and one k-point, which can make like atoms differ, it has 61% on Cr1 (mostly d), 9% on O1 (mostly p), 7% on O2 (mostly p), 6% on O3 (mostly p) and 6% on O4 (mostly p), and 0% on the half of the atoms that is furthest from the defect.", "bonds_and_near_distances_that_change_most_Å_from_+3_to_+2": ["Ga4–O1 2.318 → 2.155", "O1–Ga1 2.297 → 2.146", "O2–Ga6 2.424 → 2.301", "O3–Ga3 2.258 → 2.136", "O4–Ga2 2.255 → 2.135", "O2–Ga5 2.409 → 2.291"], "columns": "atom | place at x = 0, in Å from the defect's middle | move to x = 1, in Å | moments at x = 0 and 1, in μB | Bader charges likewise", "nearest_atoms": ["Cr1 | 0.00 0.00 0.00 | -0.04 0.00 -0.01 | 0.00 0.95 | 2.27 2.19", "O1 | -0.54 0.00 -1.51 | 0.09 0.00 -0.11 | 0.00 0.01 | -0.90 -1.07", "O2 | -1.22 0.00 1.07 | -0.02 0.00 0.10 | 0.00 0.00 | -0.95 -1.10", "O3 | 0.85 -1.39 0.23 | 0.04 -0.02 0.02 | 0.00 0.01 | -1.00 -1.10", "O4 | 0.85 1.39 0.24 | 0.04 0.02 0.02 | 0.00 0.01 | -1.00 -1.10", "Ga1 | -0.07 1.62 -3.07 | -0.01 -0.04 0.05 | 0.00 0.00 | 2.05 2.06", "Ga2 | 3.06 1.51 0.67 | -0.08 0.00 -0.01 | 0.00 0.01 | 2.04 2.05", "Ga3 | 3.07 -1.51 0.67 | -0.08 0.00 -0.01 | 0.00 0.01 | 2.04 2.05", "Ga4 | -0.08 -1.64 -3.08 | -0.01 0.04 0.06 | 0.00 0.00 | 2.05 2.05", "Ga5 | -1.52 -1.61 2.84 | 0.01 0.02 -0.03 | 0.00 0.00 | 2.04 2.05", "Ga6 | -1.53 1.63 2.84 | 0.01 -0.03 -0.04 | 0.00 0.00 | 2.04 2.05"]}, "curves_in_HSE06": {"columns": "x | Q in u½Å | the cell's energy in eV above its own minimum, of Cr_Ga(+3) | of Cr_Ga(+2). Brackets mark a point that the curve leaves out, as one charge's electrons are changing their state there or before it, and a dash one that wasn't obtained.", "points": ["-1.70 | -3.65 | 2.607 | 6.242", "-1.26 | -2.70 | 1.406 | 4.401", "-0.83 | -1.79 | 0.606 | 2.915", "-0.41 | -0.88 | 0.144 | 1.735", "0.00 | 0.00 | 0.000 | 0.881", "0.25 | 0.54 | 0.052 | 0.497", "0.50 | 1.08 | 0.208 | 0.221", "0.75 | 1.61 | 0.463 | 0.055", "1.00 | 2.15 | 0.813 | 0.000", "1.40 | 3.01 | 1.548 | 0.141", "1.82 | 3.92 | (2.494) | 0.600", "2.25 | 4.85 | (3.446) | 1.393", "2.72 | 5.86 | – | (2.114)"]}, "host_crystal": {"primitive_cell_Å": ["0.0000 3.0398 0.0000", "-1.3888 0.0000 5.6410", "6.1283 -1.5199 0.0022"], "supercell_matrix": [[-2, -2, -1], [-4, 1, 0], [1, -1, -2]], "nearest_image_Å": 12.6, "means_over_directions_in_r²SCAN": {"optical_permittivity": 3.78, "static_permittivity": 11.0, "mean_longitudinal_optical_phonon_meV": 80}, "masses_of_one_band_and_valley_in_HSE06": {"electron": {"density_of_states": 0.27, "harmonic_mean": 0.27}, "hole": {"density_of_states": 3.7, "harmonic_mean": 3.6}}}, "notes_on_the_results": {"notes_with_values_in_HSE06_unless_they_name_another_method": ["At the other charge's structure Cr_Ga(+3) has a lower electronic state than the one whose values are given: by 0.07 eV in r²SCAN (net spin 0 μB).", "In r²SCAN the level lies outside the gap, so one of the two charges would give up its carrier to a band."]}, "run_times": ["HSE06 relaxation and search for lower electronic states in our DFT code, 3 runs (170 atoms): 22 to 33 s each on one H100.", "HSE06 in our DFT code: both charges' relaxations, the points of both curves, and the searches for lower electronic states (170 atoms): 217 s on one H100.", "HSE06 relaxation of the perfect supercell, and band edges in the primitive cell, in our DFT code (170 atoms): 19 s on one H200.", "HSE06 electron–phonon couplings with the band edges in our DFT code (170 atoms): 80 s on one H100.", "DD-r²SCAN in our DFT code: both charges' relaxations, the points of both curves, and the searches for lower electronic states (170 atoms): 337 s on one H100.", "DD-r²SCAN relaxation of the perfect supercell, and band edges in the primitive cell, in our DFT code (170 atoms): 17 s on one H200.", "HISS in our DFT code: both charges' relaxations, the points of both curves, and the searches for lower electronic states (170 atoms): 277 s on one H100.", "HISS relaxation of the perfect supercell, and band edges in the primitive cell, in our DFT code (170 atoms): 51 s on one H200.", "r²SCAN in our DFT code: both charges' relaxations, the points of both curves, and the searches for lower electronic states (170 atoms): 1,177 s on 32 vCPUs (AMD EPYC 9755).", "r²SCAN relaxation of the perfect supercell, and band edges in the primitive cell, in our DFT code (170 atoms): 20 s on 32 vCPUs (AMD EPYC)."]}